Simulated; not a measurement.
{"formula": "Mg6In12Ga", "space_group": "R-3", "property": "orbital make-up of the electronic states", "method": {"name": "r²SCAN, with Löwdin's projections of the states", "program": "our DFT code", "known_error": "In our tests on 61 crystals, our DFT code and VASP agreed within 0.05 eV on a centre and 1 point on a share nine times in ten, but another choice of orbitals often changes a share by 10 to 60% of itself, and typically moves a centre by 0.1 eV, or by 0.3 for an early metal's d and 0.7 for a metal's p."}, "notes": ["Our DFT code projects the states on free atoms' orbitals, made orthogonal by Löwdin's method, and our own script averages over energy, so counts and shares are approximate.", "A shell's centre is the mean energy of the middle 80% of its filled states, over all its element's atoms, and its marks are the means around their 10% and 90% points. Its count includes its share of the bonds, so a formally empty shell has one too.", "Energies are from the Fermi level, and states are counted down to −17 eV. A shell may have gaps between its marks, so its centre is a mean and needn't be a level. Weight in a distant band can pull a mark far out, and the centre too.", "Densities of states are of both spins, and are converged to about 5%, except beside narrow peaks and in dips. Those at the Fermi level are averaged over about 0.1 eV, so beside a steep edge they take in its tail.", "The rest of the states lies in shells that aren't named, such as most elements' outer s, or in no orbital, as between the atoms. Most metals' empty p shells aren't projected on, so their neighbours' counts and shares take in part of that weight.", "These states are calculated without spin–orbit coupling, which would split In 5p."], "structure": {"cell": {"a": 10.652, "c": 14.03}, "sites": [["Mg", "18f", 0.0307, 0.4344, 0.7061], ["In", "18f", 0.0307, 0.1857, 0.8202], ["In", "18f", 0.0539, 0.8528, 0.4057], ["Ga", "3a", 0, 0, 0]], "relaxed_in": "r²SCAN", "starting_structure": "a calculated one from the Alexandria database"}, "values": {"filled_shells": {"In 5s": {"electrons_per_atom": 1.4, "centre_eV": -4.91, "lower_mark_eV": -8.3, "upper_mark_eV": -1.1}, "In 5p": {"electrons_per_atom": 2.2, "centre_eV": -3.22, "lower_mark_eV": -7.3, "upper_mark_eV": -0.5}, "Ga 4s": {"electrons_per_atom": 1.5, "centre_eV": -5.73, "lower_mark_eV": -9.1, "upper_mark_eV": -1.2}, "Ga 4p": {"electrons_per_atom": 2.6, "centre_eV": -3.51, "lower_mark_eV": -7.2, "upper_mark_eV": -0.7}}, "states_at_the_fermi_level_per_eV_per_atom": 0.42, "mean_states_per_eV_per_atom_in_ranges_from_the_fermi_level": {"−1.5 to 0 eV": 0.4, "−0.3 to 0 eV": 0.43, "0 to 0.3 eV": 0.41, "0 to 1.5 eV": 0.42}, "shares_at_the_fermi_level_percent": {"In 5p": 60, "In 5s": 19, "Ga 4p": 4, "Ga 4s": 2, "the rest": 14}, "states_at_the_fermi_level_per_eV_per_atom_of_its_element": {"In 5s": 0.13, "In 5p": 0.4, "Ga 4s": 0.12, "Ga 4p": 0.34}}, "ground_state": {"method": "r²SCAN", "program": "our DFT code", "energy_above_hull_meV_per_atom": 70, "magnetic_order": "none"}, "notes_on_the_results": {"notes": ["Within 1.5 eV of the Fermi level the density of states, per eV and atom and averaged over about 0.1 eV, is highest (0.49) at −0.30 eV. Within 1.5 eV of the Fermi level it is lowest (0.35) at −0.65 eV."]}, "run_times": {"this_property": ["Our DFT code, r²SCAN single point with density of states (19 atoms, 5×5×5 k-mesh, 9×9×9 k-mesh for the density of states): 37 s on 16 vCPUs (AMD EPYC)."]}}